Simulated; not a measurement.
{"formula": "Zr2Ni2InBi", "space_group": "I-42d", "property": "lattice thermal conductivity", "of": {"temperature_K": 300}, "method": {"name": "the phonons' Boltzmann equation with three-phonon, four-phonon and isotope scattering, and wave-like tunnelling between branches, on forces from r²SCAN", "program": "The DFT code, phono3py 4.13 and FourPhonon 1.3, with our own scripts for the force constants", "known_error": "In our test of r²SCAN near 300 K on 44 crystals that are bonded in three dimensions, it lay typically 13% above single crystals' measured values and 50% above polycrystals', and one in ten was off by a factor of 2."}, "notes": ["The crystal is taken as perfectly ordered, and any mixing of its elements on one kind of site, as in a solid solution, would usually lower the conductivity, and greatly if their masses differ widely.", "The conductivity is a mean over directions, for the perfect lattice as it is at 0 K, whether or not that survives to this temperature.", "The force constants were fitted to the forces in 118 randomly displaced supercells, with Born charges found by perturbation theory with r²SCAN.", "The strongest bonds set the cubic forces' share, which says little of a loosely held atom.", "The carriers' medians are weighted by the heat that each mode carries, and that of the free path needn't be the product of the other two. These medians follow whichever modes still carry the heat, so more scattering can raise them.", "Branches are counted from the lowest at each wavevector.", "The phonons' mesh has 810 wavevectors, and a listed mode's share of the heat is that of all its equivalent wavevectors together. The modes nearest Γ also stand for the longer waves that the mesh misses, so their shares, and those of the lowest frequencies, depend on the mesh.", "Tunnelling between branches is in the conductivity, and is left out of the shares of the heat and of the medians.", "Wavevectors q are in the reciprocal axes of the conventional cell.", "The vibrations are calculated without spin–orbit coupling, which can shift them with such heavy atoms.", "The remaining notes are on the crystal's structure and ground state.", "Without spin–orbit coupling, the gap in r²SCAN of a compound of Pb, Bi or Po can be far wider than the real one, as it is in PbTe and Bi₂Te₃."], "values": {"conductivity_W_per_m_K": 9.9, "conductivity_by_axis_W_per_m_K": {"a": 11, "b": 11, "c": 8.5}, "isotopically_pure_conductivity_W_per_m_K": 10, "conductivity_in_100_nm_grains_W_per_m_K": 5.8, "conductivity_by_axis_within_one_100_nm_grain_W_per_m_K": {"a": 6.3, "b": 6.3, "c": 4.7}, "frequency_below_which_heat_is_carried_in_100_nm_grains_cm-1": {"50%": 73, "90%": 160}, "percent_of_heat_by_the_lowest_three_branches_in_100_nm_grains": 62, "lattice_thermal_diffusivity_mm2_per_s": 4.9, "isochoric_heat_capacity_MJ_per_m3_K": 2.0, "heat_carriers": {"median_free_path_nm": 65, "median_speed_km_per_s": 2.6, "median_lifetime_ps": 23, "percent_of_heat_capacity_that_carries_half_the_heat": 1.4}, "frequency_below_which_heat_is_carried_cm-1": {"50%": 62, "90%": 126}, "percent_of_heat_by_frequency_cm-1": {"0 to 20": 5, "20 to 40": 21, "40 to 60": 20, "60 to 80": 26, "80 to 100": 10, "100 to 120": 6, "120 to 140": 2, "140 to 160": 3, "160 to 180": 4, "over 180": 2}, "percent_of_heat_by_branch": {"1": 24, "2": 24, "3": 28, "4": 2, "5": 2, "6": 2, "7 to 36": 18}, "modes_that_carry_the_most_heat": [{"branch": 3, "at": "q = (1/9, 0, 1/5)", "equivalent_wavevectors": 8, "frequency_cm-1": 39, "speed_km_per_s": 4.7, "lifetime_ps": 62, "percent_of_heat": 3.9}, {"branch": 3, "at": "q = (1/9, 1/9, 1/5)", "equivalent_wavevectors": 8, "frequency_cm-1": 48, "speed_km_per_s": 4.5, "lifetime_ps": 55, "percent_of_heat": 2.9}, {"branch": 3, "at": "q = (1/9, 0, 0)", "equivalent_wavevectors": 4, "frequency_cm-1": 31, "speed_km_per_s": 5.1, "lifetime_ps": 60, "percent_of_heat": 2.6}, {"branch": 3, "at": "q = (2/9, 1/9, 1/5)", "equivalent_wavevectors": 16, "frequency_cm-1": 69, "speed_km_per_s": 4.3, "lifetime_ps": 32, "percent_of_heat": 2.5}, {"branch": 3, "at": "q = (1/9, 1/9, 0)", "equivalent_wavevectors": 4, "frequency_cm-1": 41, "speed_km_per_s": 4.7, "lifetime_ps": 62, "percent_of_heat": 2.0}, {"branch": 1, "at": "q = (1/9, 0, 0)", "equivalent_wavevectors": 4, "frequency_cm-1": 16, "speed_km_per_s": 2.6, "lifetime_ps": 150, "percent_of_heat": 1.7}, {"branch": 2, "at": "q = (1/9, 0, 0)", "equivalent_wavevectors": 4, "frequency_cm-1": 16, "speed_km_per_s": 2.6, "lifetime_ps": 140, "percent_of_heat": 1.6}, {"branch": 1, "at": "q = (1/9, 0, 1/5)", "equivalent_wavevectors": 8, "frequency_cm-1": 21, "speed_km_per_s": 2.6, "lifetime_ps": 84, "percent_of_heat": 1.6}], "heat_capacity_weighted_anharmonic_linewidth_percent_of_frequency": 0.61, "cubic_forces_at_classical_thermal_displacements_percent_of_harmonic": 13, "four_phonon_percent_of_heat_carrying_phonons_scattering": 3, "tunnelling_percent_of_conductivity": 2}, "structure": {"cell": {"a": 6.171, "c": 12.371}, "sites": [["Zr", "8c", 0, 0, 0.2443], ["Ni", "8d", 0.2502, 0.25, 0.125], ["In", "4a", 0, 0, 0], ["Bi", "4b", 0, 0, 0.5]], "relaxed_in": "r²SCAN", "starting_structure": "a calculated one from the Open Quantum Materials Database"}, "ground_state": {"method": "r²SCAN", "program": "dft", "energy_above_hull_meV_per_atom": 0, "magnetic_order": "none"}, "notes_on_the_results": {"notes": ["The conductivity would be 3% higher without four-phonon scattering, and unchanged in the relaxation-time approximation.", "Our own correction for the longest sound waves, which phono3py's mesh samples poorly, gives 9% of the conductivity.", "The grains' walls are taken to scatter every phonon. The conductivity in grains includes 0.24 W/(m K) of tunnelling, which was calculated again with the walls' scattering added to the modes' widths. The values by axis within one grain include tunnelling.", "By the fitted force constants, the lowest optical mode at Γ is 82 cm⁻¹, moving the atoms mostly along c, with 58% of its kinetic energy on Bi, 28% on Zr and 13% on In; and the lowest mode of the waves that double the cell, at the zone-boundary point q = (0, 0, 1), is 62 cm⁻¹, moving the atoms mostly perpendicular to c, with 51% of its kinetic energy on Bi, 23% on Zr, 13% on Ni and 12% on In. A mode can be low because its atoms are heavy, so these shares needn't show which atom is held most loosely.", "A separate calculation of its harmonic spectrum, by frozen waves, found no imaginary mode at its own wavevectors."]}, "run_times": {"this_property": ["Drawing of randomly displaced supercells: 2 s on 4 vCPUs (AMD EPYC).", "r²SCAN single point, 112 runs: from 12 s (36 atoms, 12 k-points) to 48 s (60 atoms, 12 k-points) on 16 vCPUs (AMD EPYC), summing to 41 min.", "r²SCAN single point, 10 runs (36 atoms, 9 k-points): 30 to 46 s each on 4 vCPUs (AMD EPYC), summing to 6.8 min.", "r²SCAN DFPT permittivity and Born charges with their ground state (12 atoms, 144 k-points, further k-points of its own for the field's response): 41 s on 16 vCPUs (AMD EPYC).", "phono3py and FourPhonon, phonon Boltzmann transport with three-phonon scattering and randomly sampled four-phonon processes, after a fit of force constants to given forces (12 atoms, 810 three-phonon q-points): 4.1 min on 16 vCPUs (AMD EPYC).", "Together these used 13 vCPU-hours."]}}